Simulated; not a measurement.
{"formula": "Sr2FeRhO6", "space_group": "Fm-3m", "property": "magnetic ordering temperature, exchange couplings and magnons", "method": {"name": "r²SCAN linear response, with a classical Monte Carlo", "program": "The DFT code and UppASD 6.0.2"}, "notes": ["These values belong to the calculated collinear order, which may well not be the real one, and another order would have others.", "The spins are turned slightly, with all the electrons free to relax, and the energy is mapped on E = −Σ J e·e over pairs of unit vectors, so a positive J favours parallel spins.", "The response leaves out the U with which the crystal was relaxed.", "The model leaves out anisotropy, which can hold a collinear order against a small gain.", "The Curie–Weiss temperature is much rougher than an ordering temperature, and can have the wrong sign where couplings compete.", "A coupling's neighbours are the number of such pairs that an atom of its first site has, on average.", "The remaining notes are on the crystal's structure and ground state.", "r²SCAN+U can choose the wrong magnetic order, or give one to a crystal that really has none."], "caution": "Some of these results are doubtful; see the notes after them.", "structure": {"cell": {"a": 7.844}, "sites": [["Sr", "8c", 0.25, 0.25, 0.25], ["Fe", "4a", 0, 0, 0], ["Rh", "4b", 0.5, 0.5, 0.5], ["O", "24e", 0.2521, 0, 0]], "relaxed_in": "r²SCAN+U (U = 2.5 eV on Fe)", "starting_structure": "a calculated one from the Alexandria database"}, "values": {"curie_temperature_K": null, "mean_field_temperature_K": null, "curie_weiss_temperature_K": 1.3, "model_keeps_the_order": false, "magnon_bandwidth_meV": null, "mean_spins_with_what_they_induce_μB": {"Fe": 6.95}, "chief_couplings": [{"pair": "Fe–Fe", "distance_Å": 5.55, "neighbours": 12, "J_meV": 6.6}, {"pair": "Fe–Fe", "distance_Å": 7.84, "neighbours": 6, "J_meV": -12.9}, {"pair": "Fe–Fe", "distance_Å": 9.61, "neighbours": 24, "J_meV": 0.11}]}, "ground_state": {"method": "r²SCAN+U", "program": "dft", "energy_above_hull_meV_per_atom": 0, "magnetic_order": "ferromagnetic"}, "notes_on_the_results": {"notes": ["An oxide or a halide without a gap is often a false metal, whose couplings can be far from the real crystal's.", "In this calculation it is a metal. The moments on Rh (1.29 μB) and O (0.28 μB) count as induced, and not as spins. Induced moments are by Hirshfeld's partitioning.", "All of one atom's couplings add up to: Fe +0.35 meV. The model fades them out between 12 and 24 Å, and each sum is of the faded ones, though the chief couplings are given whole. Couplings that aren't listed change these sums markedly.", "Cooled in UppASD, the model ends in a spiral or canted state, 38 meV per spin below this order. That gain is 99.5% of the cooled state's energy. In that state the Fe–Fe pairs at 5.55 Å that are parallel in this order have a mean cosine of 0.00, and the Fe–Fe pairs at 7.84 Å that are parallel in this order have a mean cosine of −1.00.", "In a classical Monte Carlo (UppASD) the cooled state orders at 197 K, against 293 K in mean field. Since that state isn't the collinear order that was calculated, neither of its temperatures is given as a value. Couplings from small turns may not hold so far from the calculated order, so they suggest only that turning some spins would lower it.", "The response is on a k-mesh of 729 points, with a smearing of 0.1 eV.", "A metal's distant couplings converge slowly. In our test on 142 metals of up to 16 atoms, by the force theorem, a k-mesh 1.5 times as fine, with the couplings faded out by 36 Å, changed the mean-field temperature by a median 1%. It changed those stiffnesses and magnon speeds that we would give as values by a median 3%, and one in ten by over 14%, and it reversed the order's stability against small turns in 9 of the metals.", "The remaining notes are on the crystal's structure and ground state.", "The Rh ions lie on a symmetry axis and, by a rough count from the net moment, may have their d level partly filled. Uniform strains that split it led to no clearly lower state, but no run started from a Jahn–Teller distortion that alternates from ion to ion. So r²SCAN+U could have missed a gap that needs such a distortion, or an order of the orbitals or charges.", "The crystal comes out as a metal with its U, which suits insulators: a U favours moments, and an order of charges or orbitals that would open a gap can be missed.", "The ground state leaves out spin–orbit coupling, which is strong on Rh, and can change or remove the moments, and with them the order and any gap."]}, "run_times": {"this_property": ["r²SCAN single point (10 atoms, 5×5×5 k-mesh, spin-polarised, light settings): 4 s on 4 vCPUs (AMD EPYC).", "r²SCAN single point with exchange couplings (10 atoms, 9×9×9 k-mesh, spin-polarised): 5.6 min on 4 vCPUs (Intel Xeon).", "UppASD, classical Heisenberg Monte Carlo temperature scan with the model's ground state (1 spin and 229 couplings per cell, supercells of some thousands of spins): 8.5 min on 2 vCPUs (AMD EPYC).", "Together these used 40 vCPU-minutes."]}}